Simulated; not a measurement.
{"material": "amorphous SiO₂/largely crystalline HfO₂ with an oxide layer of 75% Y and 25% Mo", "family": "dipole layers between amorphous silica and largely crystalline hafnia", "design": {"dopant": "Y", "codopant": "Mo", "share": 25}, "added_cations_1e14_per_cm2": {"Mo": 1.81, "Y": 5.44}, "method": "Learned potentials made this structure. NEP89 quenched the two films, and PET-MAD relaxed them, and then, with every mass set to 25 u, melted the middle of the stack at 5000 K, held it at 3200 K for 4.5 ps, cooled it to 1400 K in 9 ps and then to 100 K, and relaxed it. r²SCAN at 500 eV (PAW, Γ point, dipole correction) then relaxed it for up to 12 steps, towards 0.12 eV/Å. Atoms tagged 0 stayed where the potentials put them, and those tagged 2 moved as one body. The undoped stacks' and crystalline oxides' values were calculated beforehand in the DFT code, with the same PAW files. A threshold shift is the vacuum step of a blank, which is the same stack with a layer of HfO₂, less this stack's.", "check_against_measurements": "This method missed its check: for six elements, differences between mean shifts were 0.32 V off, where 0.25 was allowed and predicting no change gives 0.44. That supports a large change's direction, and not its size. The other quantities are unchecked. No measured shift was compared for Mo. Measured with Y alone, in other stacks: −0.14 V for 0.1 nm of its oxide, and −0.22 V for 0.7 nm (Zheng et al., IEEE Transactions on Electron Devices, 2022).", "limits": "There is no silicon channel, gate metal or fixed charge, and the layer was put at the interface by hand. The potentials have no explicit long-range electrostatics. PET-MAD's energies favour large dipoles more than r²SCAN's do, so it probably exaggerates differences between layers. The slab's free faces can set its gap. The melt's height is fixed by an assumed volume for each oxide, which the added thickness mostly repeats.", "note": "This is one small glass. Its step scatters from glass to glass by 0.6 to 1.2 V, depending on the layer, so only the mean of many is a prediction. A state's shares are as the DFT code divides it among the atoms, and another division would give other shares.", "zero_of_the_shifts": "The blank only adds HfO₂ to HfO₂, which should shift nothing, yet its vacuum step lies 0.26 ± 0.05 V from that of the stack with no layer, for an unknown cause. So the zero of these shifts is unsure by about that much, and those from the blank were mostly more negative than the measured ones.", "threshold_shift_of_all_cells_V": {"mean": -0.419, "standard_error": 0.08, "cells": 128, "mean_from_the_stack_with_no_layer": -0.154}, "r2SCAN": {"vacuum_step_hafnia_less_silica_eV": -1.257, "slab_gap_eV": 2.615, "highest_filled_state_shares": {"O": 0.94, "Si": 0.02, "Hf": 0.0, "Y": 0.04, "Mo": 0.0}, "lowest_empty_state_shares": {"O": 0.38, "Si": 0.0, "Hf": 0.02, "Y": 0.03, "Mo": 0.57}, "threshold_shift_V": -0.362, "largest_force_left_eV_per_angstrom": 0.041, "dopants": {"Mo": {"effective_coordination_number": 4.08, "oxygen_bond_angstrom": 1.814, "share_of_its_oxygens_on_Si": 0.1, "share_of_its_oxygens_on_Hf": 0.5}, "Y": {"effective_coordination_number": 4.88, "oxygen_bond_angstrom": 2.241, "share_of_its_oxygens_on_Si": 0.6, "share_of_its_oxygens_on_Hf": 0.28}}, "Si_O_Si_bridges": 41, "oxygens_on_one_Si": 14, "O_O_bonds": 0}, "structure_from_the_learned_potentials": {"cell_angstrom": [10.5, 10.5, 30.0], "elements": "O O O O O O Si Si O Si Si O Si Si O O O Si O O O O O Si O Si O O O O O O Si O O Si Si Si O Si O O O O Si O O O Si O O Si Si Si O Si O O O Si O Si O O O Si O O O Si O O O Hf O Hf O O Hf O O O O O Hf Hf O O O O O O Hf O Hf O O O O Hf O O O O O O Hf Hf Hf Hf O O Hf O O O Hf Hf O O O Hf O O O Hf Hf Hf O Hf O O O Hf Hf O O Hf O O O O O Hf Y O O Y O O O Mo O O O Y O O Y O Y O O Y Mo O O", "tags": "01001011010111000000111110000110010111011001010100001110001000111111111121122112221212221211211211112221111212112222212221212222212112111211211111111111111111111111111", "positions_angstrom": [[6.141, 8.973, 7.608], [7.908, 2.984, 11.119], [9.391, 1.949, 9.368], [10.166, 5.298, 6.562], [0.839, 7.747, 10.22], [6.963, 2.756, 8.721], [8.312, 3.183, 9.538], [10.479, 10.135, 15.793], [1.742, 6.793, 5.79], [4.389, 8.601, 10.77], [8.683, 5.002, 7.168], [8.662, 0.44, 11.414], [6.5, 3.869, 15.997], [7.915, 1.752, 12.215], [5.403, 3.307, 6.763], [3.148, 7.397, 7.967], [1.824, 9.548, 8.291], [3.17, 6.574, 6.562], [3.683, 3.306, 8.741], [4.172, 9.455, 9.358], [4.993, 0.314, 14.459], [10.249, 5.126, 14.186], [9.143, 6.758, 15.882], [3.193, 4.059, 10.117], [5.278, 7.326, 10.355], [0.199, 6.823, 6.313], [8.494, 9.266, 6.884], [4.538, 7.1, 5.834], [6.724, 8.22, 5.313], [0.771, 0.749, 11.609], [5.628, 7.209, 16.203], [7.877, 6.436, 6.947], [0.592, 8.653, 8.878], [2.358, 5.483, 9.922], [10.077, 9.801, 9.362], [9.027, 0.443, 9.8], [1.938, 6.716, 10.902], [5.848, 10.275, 13.155], [7.638, 0.006, 9.122], [8.253, 6.361, 11.923], [4.992, 9.525, 11.951], [3.407, 5.007, 6.814], [8.854, 4.558, 8.742], [1.335, 6.014, 12.244], [5.357, 8.448, 6.251], [8.67, 2.026, 13.581], [4.016, 9.436, 6.593], [2.83, 6.727, 16.482], [8.147, 7.855, 6.102], [7.968, 3.675, 6.483], [6.979, 1.038, 6.775], [7.304, 10.127, 7.596], [1.56, 2.107, 11.922], [5.576, 5.745, 10.249], [8.838, 7.831, 11.722], [4.506, 4.257, 7.73], [0.11, 7.644, 7.714], [5.345, 5.358, 8.643], [9.425, 5.233, 11.699], [3.329, 9.028, 8.042], [9.567, 7.525, 5.334], [6.842, 2.643, 7.111], [6.385, 1.212, 12.488], [8.033, 4.305, 15.385], [4.528, 4.65, 10.94], [8.808, 5.619, 14.766], [2.262, 2.914, 10.682], [6.827, 0.086, 20.942], [7.036, 5.725, 10.981], [0.198, 4.874, 12.624], [3.04, 7.838, 11.333], [0.597, 3.337, 12.483], [10.327, 3.634, 24.685], [3.291, 9.436, 19.387], [8.68, 0.118, 19.052], [10.326, 10.324, 23.16], [5.076, 9.206, 22.872], [6.662, 5.346, 20.806], [5.045, 6.809, 20.563], [5.075, 6.484, 22.673], [5.076, 3.954, 22.863], [6.824, 3.635, 24.682], [10.374, 5.322, 21.012], [8.576, 9.209, 22.867], [5.089, 1.616, 20.584], [6.826, 5.073, 23.153], [10.328, 6.44, 24.625], [10.324, 1.191, 24.637], [1.622, 8.062, 18.911], [1.575, 9.204, 22.868], [6.862, 7.849, 20.724], [1.268, 5.527, 18.865], [1.575, 7.732, 24.257], [3.311, 2.648, 20.826], [3.281, 4.099, 19.29], [8.577, 3.959, 22.871], [8.602, 2.824, 18.874], [6.472, 4.653, 17.393], [3.302, 7.929, 20.802], [6.994, 9.34, 19.247], [5.084, 1.233, 22.676], [8.576, 6.486, 22.67], [3.323, 8.88, 24.687], [6.89, 2.606, 20.754], [10.359, 7.898, 20.75], [1.609, 0.116, 19.105], [7.002, 4.057, 19.211], [1.576, 2.485, 24.262], [8.624, 6.75, 20.516], [5.075, 7.733, 24.26], [1.62, 2.869, 19.006], [8.866, 10.45, 15.795], [10.328, 5.071, 23.154], [3.326, 6.437, 24.629], [1.58, 6.481, 22.671], [10.324, 8.881, 24.684], [3.326, 10.318, 23.159], [10.365, 9.39, 19.287], [6.825, 6.441, 24.628], [6.826, 8.882, 24.686], [8.577, 1.239, 22.676], [1.588, 1.507, 20.593], [1.578, 3.952, 22.867], [8.704, 5.361, 19.06], [3.327, 3.632, 24.684], [3.327, 5.07, 23.154], [8.575, 7.736, 24.255], [5.077, 2.487, 24.258], [3.328, 1.19, 24.628], [8.593, 1.472, 20.546], [1.572, 1.232, 22.679], [4.955, 0.344, 18.997], [3.35, 0.131, 21.041], [6.826, 10.324, 23.161], [10.312, 3.999, 19.236], [10.35, 0.09, 21.011], [3.291, 5.359, 20.948], [8.576, 2.486, 24.262], [4.343, 5.977, 18.686], [10.32, 2.622, 20.759], [6.83, 1.192, 24.636], [0.579, 1.159, 16.025], [5.062, 3.191, 19.126], [1.546, 6.724, 20.548], [5.211, 0.522, 16.746], [7.007, 9.331, 13.728], [2.9, 4.1, 17.233], [7.688, 8.562, 15.576], [0.125, 3.579, 17.004], [3.735, 9.102, 17.23], [7.885, 6.246, 13.572], [1.84, 2.886, 16.475], [5.342, 4.053, 14.939], [0.263, 9.379, 14.389], [6.686, 9.528, 17.239], [8.982, 2.167, 15.705], [5.106, 8.219, 19.025], [2.786, 1.788, 12.883], [4.124, 2.385, 14.265], [8.666, 8.115, 18.924], [10.238, 9.455, 12.294], [0.198, 9.105, 17.066], [6.73, 2.241, 16.288], [0.7, 6.93, 17.097], [4.294, 7.336, 17.277], [3.282, 1.658, 16.351], [2.012, 3.469, 14.882]]}, "structure_after_r2SCAN": {"cell_angstrom": [10.5, 10.5, 30.0], "elements": "O O O O O O Si Si O Si Si O Si Si O O O Si O O O O O Si O Si O O O O O O Si O O Si Si Si O Si O O O O Si O O O Si O O Si Si Si O Si O O O Si O Si O O O Si O O O Si O O O Hf O Hf O O Hf O O O O O Hf Hf O O O O O O Hf O Hf O O O O Hf O O O O O O Hf Hf Hf Hf O O Hf O O O Hf Hf O O O Hf O O O Hf Hf Hf O Hf O O O Hf Hf O O Hf O O O O O Hf Y O O Y O O O Mo O O O Y O O Y O Y O O Y Mo O O", "tags": "01001011010111000000111110000110010111011001010100001110001000111111111121122112221212221211211211112221111212112222212221212222212112111211211111111111111111111111111", "positions_angstrom": [[6.141, 8.973, 7.608], [7.891, 2.973, 11.108], [9.391, 1.949, 9.368], [10.166, 5.298, 6.562], [0.822, 7.751, 10.226], [6.963, 2.756, 8.721], [8.311, 3.183, 9.537], [10.444, 10.057, 15.537], [1.742, 6.793, 5.79], [4.365, 8.562, 10.73], [8.683, 5.002, 7.168], [8.623, 0.418, 11.399], [6.39, 3.829, 15.692], [7.881, 1.729, 12.188], [5.403, 3.307, 6.763], [3.148, 7.397, 7.967], [1.824, 9.548, 8.291], [3.17, 6.574, 6.562], [3.683, 3.306, 8.741], [4.172, 9.455, 9.358], [4.902, 0.248, 14.279], [10.224, 5.068, 14.058], [9.101, 6.652, 15.741], [3.142, 4.077, 10.072], [5.278, 7.303, 10.342], [0.199, 6.823, 6.313], [8.494, 9.266, 6.884], [4.538, 7.1, 5.834], [6.724, 8.22, 5.313], [0.693, 0.71, 11.382], [5.589, 7.151, 15.871], [7.877, 6.436, 6.947], [0.592, 8.653, 8.878], [2.334, 5.504, 9.816], [10.077, 9.801, 9.362], [9.029, 0.449, 9.802], [1.923, 6.68, 10.857], [5.824, 10.241, 13.032], [7.638, 0.006, 9.122], [8.232, 6.323, 11.808], [4.939, 9.51, 11.875], [3.407, 5.007, 6.814], [8.854, 4.558, 8.742], [1.34, 5.906, 12.164], [5.357, 8.448, 6.251], [8.602, 2.001, 13.561], [4.016, 9.436, 6.593], [2.803, 6.63, 16.06], [8.147, 7.855, 6.102], [7.968, 3.675, 6.483], [6.979, 1.038, 6.775], [7.304, 10.127, 7.596], [1.475, 2.051, 11.758], [5.54, 5.72, 10.241], [8.785, 7.793, 11.568], [4.506, 4.257, 7.73], [0.11, 7.644, 7.714], [5.345, 5.358, 8.643], [9.42, 5.216, 11.571], [3.329, 9.028, 8.042], [9.567, 7.525, 5.334], [6.842, 2.643, 7.111], [6.334, 1.204, 12.404], [7.966, 4.221, 15.188], [4.458, 4.658, 10.929], [8.769, 5.525, 14.623], [2.148, 2.969, 10.585], [6.732, -0.014, 20.586], [7.009, 5.651, 10.924], [0.164, 4.792, 12.503], [3.027, 7.787, 11.296], [0.476, 3.235, 12.352], [10.218, 3.528, 24.31], [3.19, 9.314, 19.046], [8.592, 0.008, 18.684], [10.216, 10.218, 22.785], [4.967, 9.1, 22.498], [6.544, 5.225, 20.434], [4.943, 6.7, 20.2], [4.966, 6.378, 22.298], [4.967, 3.848, 22.488], [6.714, 3.529, 24.308], [10.279, 5.215, 20.64], [8.466, 9.103, 22.492], [4.979, 1.522, 20.229], [6.716, 4.967, 22.778], [10.219, 6.334, 24.25], [10.214, 1.085, 24.262], [1.559, 7.937, 18.566], [1.466, 9.098, 22.493], [6.762, 7.73, 20.388], [1.169, 5.419, 18.503], [1.466, 7.626, 23.882], [3.205, 2.547, 20.468], [3.188, 3.994, 18.924], [8.467, 3.853, 22.496], [8.499, 2.697, 18.421], [6.311, 4.637, 17.074], [3.213, 7.824, 20.466], [6.892, 9.228, 18.922], [4.974, 1.127, 22.301], [8.466, 6.381, 22.296], [3.213, 8.774, 24.312], [6.804, 2.499, 20.364], [10.261, 7.783, 20.375], [1.51, -0.003, 18.755], [6.898, 3.946, 18.838], [1.466, 2.379, 23.887], [8.521, 6.637, 20.148], [4.966, 7.627, 23.885], [1.528, 2.76, 18.649], [8.836, 10.348, 15.556], [10.219, 4.965, 22.779], [3.217, 6.332, 24.254], [1.471, 6.376, 22.296], [10.215, 8.776, 24.309], [3.216, 10.212, 22.784], [10.265, 9.268, 18.929], [6.716, 6.335, 24.253], [6.717, 8.776, 24.311], [8.468, 1.133, 22.301], [1.487, 1.398, 20.22], [1.468, 3.846, 22.492], [8.59, 5.229, 18.719], [3.218, 3.526, 24.309], [3.217, 4.964, 22.779], [8.466, 7.631, 23.88], [4.968, 2.381, 23.883], [3.219, 1.084, 24.253], [8.496, 1.361, 20.166], [1.462, 1.126, 22.304], [4.839, 0.222, 18.689], [3.234, 0.032, 20.682], [6.717, 10.219, 22.786], [10.211, 3.893, 18.853], [10.243, -0.014, 20.645], [3.18, 5.249, 20.584], [8.467, 2.38, 23.887], [4.224, 5.89, 18.336], [10.2, 2.517, 20.364], [6.721, 1.086, 24.261], [0.528, 1.075, 15.805], [4.956, 3.064, 18.75], [1.453, 6.609, 20.188], [5.1, 0.459, 16.481], [6.985, 9.292, 13.564], [2.8, 4.051, 16.889], [7.658, 8.457, 15.376], [0.042, 3.519, 16.676], [3.654, 8.998, 16.899], [7.873, 6.216, 13.448], [1.764, 2.806, 16.137], [5.293, 4.041, 14.579], [0.285, 9.3, 14.153], [6.6, 9.477, 16.939], [8.87, 2.07, 15.691], [5.027, 8.113, 18.679], [2.719, 1.666, 12.667], [4.112, 2.329, 13.972], [8.546, 8.0, 18.569], [10.236, 9.371, 12.097], [0.144, 8.992, 16.779], [6.564, 2.21, 16.042], [0.709, 6.809, 16.736], [4.228, 7.241, 16.914], [3.208, 1.608, 16.06], [1.963, 3.394, 14.55]]}, "run_times": ["melt and quench of 2 cells with the learned potential PET-MAD, 64 runs (167 atoms): 3,238 to 5,527 s each on 4 vCPUs (AMD EPYC, Intel Xeon).", "r²SCAN relaxation, 128 runs (167 atoms): 131 to 953 s each on 16 vCPUs (AMD EPYC, Intel Xeon).", "HSE06 single point, 4 runs (167 atoms): 482 to 805 s each on 16 vCPUs (AMD EPYC, Intel Xeon)."]}